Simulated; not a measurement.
{"formula": "Cs2Pt3USe6", "space_group": "Fmmm", "property": "refractive index and optical absorption", "method": {"name": "r²SCAN+rVV10 by independent particles, moved to HSE06's gap, without excitons, local fields, phonons or spin–orbit coupling", "program": "dft", "known_error": "We have no test on magnets, and in our tests on 54 other crystals with direct gaps over 1.2 eV, it missed the refractive index measured below the gap by 3% on average."}, "notes": ["Spin–orbit coupling, which is left out, splits a partly filled f shell, and may change the gap and this spectrum markedly.", "The onsets share the error of HSE06's gap. We have no test on such magnets, and in our tests on four magnetic dioxides of actinides HSE06 missed the measured gap by 0.3 eV on average.", "Coordinates of k are in the reciprocal axes of the conventional cell.", "The remaining notes are on the crystal's structure and ground state.", "A partly filled 5f shell has several states in r²SCAN, and a calculation can end in one that is up to 0.1 eV per atom above the lowest, with another gap and another ranking of the magnetic orders.", "The ground state's moments on uranium are the spins alone, without the orbital moments that spin–orbit coupling brings. The real moments on uranium, and their order, may be quite different, or they may vanish.", "r²SCAN puts the filled 5f levels of uranium too high and the empty ones too low, so the real gap may be much wider than r²SCAN's.", "r²SCAN+rVV10 can choose the wrong magnetic order, or give one to a crystal that really has none."], "caution": "Some of these results are doubtful; see the notes after them.", "values": {"refractive_index_at_long_wavelengths": 2.6, "electronic_permittivity": 6.74, "refractive_index_at_589_nm": 2.82, "refractive_index_at_589_nm_by_polarisation": {"along a": 2.93, "along b": 2.62, "along c": 2.89}, "birefringence_at_long_wavelengths": 0.221, "birefringence_at_589_nm": 0.309, "abbe_number": null, "onset_of_direct_absorption_at_1_per_μm_eV": 1.82, "onset_above_band_gap_eV": 0.06, "onset_of_direct_absorption_at_10_per_μm_eV": 2.92, "direct_absorption_at_589_nm_per_μm": 1.4, "efficiency_of_an_ideal_solar_cell_0.5_μm_thick_by_direct_absorption_percent": 21.9}, "structure": {"cell": {"a": 10.106, "b": 15.452, "c": 17.65}, "sites": [["Cs", "8f", 0.25, 0.25, 0.25], ["Cs", "8h", 0, 0.1857, 0], ["Pt", "8g", 0.3333, 0, 0], ["Pt", "16n", 0.1669, 0, 0.1618], ["U", "8i", 0, 0, 0.3324], ["Se", "16m", 0, 0.1086, 0.1994], ["Se", "32p", 0.191, 0.1105, 0.4004]], "relaxed_in": "r²SCAN+rVV10", "starting_structure": "a measured one from the Crystallography Open Database"}, "ground_state": {"method": "r²SCAN+rVV10", "program": "dft", "energy_above_hull_meV_per_atom": 0, "magnetic_order": "ferromagnetic", "kind_of_order_is_decided_in_this_method": false}, "notes_on_the_results": {"notes": ["Every transition is moved up by 1.27 eV, which makes the least direct gap 1.82 eV, as in HSE06. The band gap in HSE06 is 1.76 eV, and without a phonon or the flip of a spin nothing is absorbed between the two.", "The transition across r²SCAN+rVV10's least direct gap, at a point near k = (0.35, 0.04, 0.88), is forbidden or nearly so: its Kane energy 2|p|²/m is under 0.01 eV. The first transition at that point whose mean Kane energy is 1 eV or more lies 1.66 eV higher.", "Some polarisation reaches 1 per μm at 1.82 eV, and each has done so by 2.47 eV. But they don't all reach it at once until 2.62 eV. By axis, it is first reached at 1.82 eV along a, 2.47 eV along b and 1.82 eV along c.", "Up to 9 eV, the mean ε₂, smoothed by 0.1 eV, has peaks of 0.70 at 2.0 eV, 7.7 at 3.8 eV, 7.5 at 4.4 eV and 7.4 at 7.6 eV.", "Light of 589 nm lies above the direct gap, so the index there is the real part of a complex one, which we haven't tested and which can change fast with the wavelength. The mean index rises by 0.1815 from 656 to 486 nm, for an Abbe number of 10.1, which doesn't count, since the crystal absorbs at or near those wavelengths.", "Sunlight (AM1.5G) offers 20.8 mA/cm² above the band gap of 1.76 eV, of which a film 500 nm thick on a mirror, with no reflection at its front, absorbs 16.4 by direct transitions. With only the radiative loss of a perfect absorber with that gap, a film's efficiency would be 21.9%. That is as uncertain as the absorption near the edge.", "The shift exceeds the gap that it corrects, so the strength of the absorption near the edge is uncertain. Where that absorption is strong, the index is uncertain too, even at long wavelengths. In a magnet one shift for all transitions is crude, and those within an ion's own shell, which colour many such crystals, are missing. With uranium, spin–orbit coupling could lower the edge by anything from almost nothing to about 1.2 eV, and no value from this spectrum is corrected for that. If p, d or f levels of Pt and uranium form a band edge, spin–orbit coupling mixes them, which can brighten a weak or forbidden transition, though not one that parity forbids, and can shrink the spread between polarisations. r²SCAN+rVV10 misplaces the f levels of uranium, so the transitions from or to them are unreliable.", "The remaining notes are on the crystal's structure and ground state.", "The magnetic order is undecided, since the lowest states are too close to rank with confidence.", "The gap depends on the order: in r²SCAN+rVV10 and on the same k-points, another state, with opposed spins and no net moment, has a gap that is 0.18 eV wider.", "The ground state's band edges weren't searched for again with spin–orbit coupling, so its gap with that may be too wide."]}, "run_times": {"this_property": ["HSE06 single point with band energies, 2 runs (24 atoms, 16 k-points, bands at 4 k-points, spin-polarised): 12 to 13 min each on 32 vCPUs (AMD EPYC).", "PBEsol+U single point, 2 runs (24 atoms, 4 k-points, spin-polarised): 33 to 53 s each on 4 vCPUs (AMD EPYC).", "PBEsol+U search for the lowest filling of the orbitals (24 atoms, 4 k-points, spin-polarised, light settings): 4.4 min on 4 vCPUs (AMD EPYC).", "r²SCAN+rVV10 single point with independent-particle optics, 2 runs (24 atoms, 4×4×4 k-mesh, spin-polarised): 3.2 min (1 k-point for the optics, 92 empty bands) and 44 min (176 empty bands, k·p interpolation between the k-points) on 16 vCPUs (AMD EPYC).", "Together these used 26 vCPU-hours."]}}